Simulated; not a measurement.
{"formula": "Ba5Nb2O10", "space_group": "Cmc2_1", "property": "electric field gradients and quadrupole couplings", "method": {"name": "r²SCAN", "program": "dft", "known_error": "In our tests on 74 crystals, 83 quadrupole couplings of various elements lay typically 10% from the measured ones, and within 25% four times in five, though small ones can be far off."}, "notes": ["The gradients are for atoms at rest. Vzz is the tensor's principal value of largest size. A coupling is the size of eQVzz/h, for the isotope's tabulated quadrupole moment Q (Stone, IAEA, INDC(NDS)-0833, 2021). A site's number counts its element's sites in the structure's order.", "The remaining notes are on the crystal's structure and ground state.", "In a wide-gap oxide of Ti, V, Nb, Ta, Mo or W, the gap in r²SCAN is typically 0 to 15% below the measured edge of absorption, by our tests."], "caution": "Some of these results are doubtful; see the notes after them.", "structure": {"cell": {"a": 6.045, "b": 10.602, "c": 18.196}, "sites": [["Ba", "4a", 0, -0.0048, 0], ["Ba", "4a", 0, 0.0039, 0.2698], ["Ba", "4a", 0, 0.3111, 0.6572], ["Ba", "4a", 0, 0.3244, 0.8837], ["Ba", "4a", 0, 0.3476, 0.1123], ["Nb", "4a", 0, 0.3408, 0.4664], ["Nb", "4a", 0, 0.3357, 0.3053], ["O", "4a", 0, 0.071, 0.6358], ["O", "4a", 0, 0.1931, 0.397], ["O", "4a", 0, 0.477, 0.2432], ["O", "4a", 0, 0.5127, 0.503], ["O", "8b", 0.2218, 0.4071, 0.3807], ["O", "8b", 0.2289, 0.2373, 0.2602], ["O", "8b", 0.2398, 0.2848, 0.5247]], "relaxed_in": "r²SCAN", "starting_structure": "a calculated one from the Materials Project"}, "values": {"sites": {"Ba1": {"Vzz_1e21_V_per_m2": -10.4, "asymmetry": 0.48, "isotope": "137Ba", "quadrupole_coupling_size_MHz": 59.6, "highest_NQR_line_MHz": 30.9}, "Ba2": {"Vzz_1e21_V_per_m2": -10.1, "asymmetry": 0.02, "isotope": "137Ba", "quadrupole_coupling_size_MHz": 57.8, "highest_NQR_line_MHz": 28.9}, "Ba3": {"Vzz_1e21_V_per_m2": -22.3, "asymmetry": 0.46, "isotope": "137Ba", "quadrupole_coupling_size_MHz": 127, "highest_NQR_line_MHz": 66.0}, "Ba4": {"Vzz_1e21_V_per_m2": 7.88, "asymmetry": 0.96, "isotope": "137Ba", "quadrupole_coupling_size_MHz": 45.0, "highest_NQR_line_MHz": 25.7}, "Ba5": {"Vzz_1e21_V_per_m2": -21.5, "asymmetry": 0.4, "isotope": "137Ba", "quadrupole_coupling_size_MHz": 123, "highest_NQR_line_MHz": 63.1}, "Nb1": {"Vzz_1e21_V_per_m2": -5.18, "asymmetry": 0.44, "Vzz_axis": "towards a neighbouring O", "isotope": "93Nb", "quadrupole_coupling_size_MHz": 40.1, "highest_NQR_line_MHz": 6.57}, "Nb2": {"Vzz_1e21_V_per_m2": 6.14, "asymmetry": 0.32, "Vzz_axis": "towards a neighbouring O", "isotope": "93Nb", "quadrupole_coupling_size_MHz": 47.5, "highest_NQR_line_MHz": 7.86}, "O1": {"Vzz_1e21_V_per_m2": -3.69, "asymmetry": 0.89, "isotope": "17O", "quadrupole_coupling_size_MHz": 2.29, "highest_NQR_line_MHz": 0.615}, "O2": {"Vzz_1e21_V_per_m2": 1.91, "asymmetry": 0.15, "isotope": "17O", "quadrupole_coupling_size_MHz": 1.18, "highest_NQR_line_MHz": 0.354}, "O3": {"Vzz_1e21_V_per_m2": -1.84, "asymmetry": 0.54, "isotope": "17O", "quadrupole_coupling_size_MHz": 1.14, "highest_NQR_line_MHz": 0.325}, "O4": {"Vzz_1e21_V_per_m2": -1.48, "asymmetry": 0.34, "isotope": "17O", "quadrupole_coupling_size_MHz": 0.917, "highest_NQR_line_MHz": 0.269}, "O5": {"Vzz_1e21_V_per_m2": 1.86, "asymmetry": 0.6, "isotope": "17O", "quadrupole_coupling_size_MHz": 1.15, "highest_NQR_line_MHz": 0.326}, "O6": {"Vzz_1e21_V_per_m2": -2.05, "asymmetry": 0.41, "isotope": "17O", "quadrupole_coupling_size_MHz": 1.27, "highest_NQR_line_MHz": 0.369}, "O7": {"Vzz_1e21_V_per_m2": -1.9, "asymmetry": 0.1, "isotope": "17O", "quadrupole_coupling_size_MHz": 1.18, "highest_NQR_line_MHz": 0.353}}}, "ground_state": {"method": "r²SCAN", "program": "dft", "energy_above_hull_meV_per_atom": 17, "magnetic_order": "none"}, "notes_on_the_results": {"notes": ["By Löwdin's projections, Nb1's d orbitals hold 3.13 electrons, and dxy + dx²−y² − (dxz + dyz)/2 − dz² is −0.01, with z along the axis of Vzz; Nb2's d orbitals hold 3.14 electrons, and dxy + dx²−y² − (dxz + dyz)/2 − dz² is −0.01, with z along the axis of Vzz. These counts move charge from anions to cations, so they compare only between sites with like neighbours, and to about 0.03 electron. A positive imbalance makes Vzz more positive, but uneven p orbitals, which aren't counted, often outweigh it.", "Where the asymmetry is near 1, Vzz's sign and axis say little."]}, "run_times": {"this_property": ["r²SCAN single point with electric field gradients (34 atoms, 72 k-points): 15 s on 16 vCPUs (AMD EPYC).", "r²SCAN single point (34 atoms, 72 k-points): 33 s on 16 vCPUs (AMD EPYC).", "Together these used 13 vCPU-minutes."]}}